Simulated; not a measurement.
{"material": "amorphous Ti₉₂Hf₈ oxide", "family": "optical oxide films and glasses", "design": {"base": "Ti", "second": "Hf", "second_percent": 8, "third": null, "third_percent": 0, "fourth": null, "fourth_percent": 0}, "nominal_atomic_percent": {"Hf": 2.67, "O": 66.67, "Ti": 30.67}, "method": "One cell of this glass, which learned potentials quenched from the melt and DFT then relaxed. One cell's values scatter about the glass's. Springs kept the hot anions from pairing. So fast a quench leaves more disorder than a real glass has, and the composition may really crystallise or unmix. VASP then calculated the cells in r²SCAN+rVV10 at one k-point, without spin. A cell counts as relaxed if no force is over 0.15 eV/Å. A learned potential proposes how the ions follow a strain or a field, and directions in which it slides are pinned. That can leave one cell's modulus a fifth too high. The moduli are Voigt's averages, an upper bound. Neighbours are counted within 1.32 times the cation's usual distance to its three nearest anions, and their means are over the cations. The mean bond length averages each kind of bond's median. The formation energy is from the elements' crystals and molecules, whose runs had their own cutoff and k-meshes, with no correction. The electrons' responses are plain r²SCAN's. The spectrum is of independent electrons on a finer mesh, with the empty bands raised by HSE06's shift. Tauc's line is fitted where α is 30,000 to 200,000 per cm, and no gap is given where it ends well below the cells' lowest transitions. The index is at 633 nm, from ε∞ in a finite field, with that spectrum's dispersion.", "check_against_measurements": {"summary": "Against measurements on dense films and bulk glasses of oxides and oxynitrides, this method's mean error, and its root-mean-square error in a change, were: density 1% low and 5% (45 cases); Young's modulus 18% low and 21% (29 cases); index 1% high and 3% (34 cases); dielectric constant κ 3% low and 37% (76 cases); Tauc gap 13% low and 23% (31 cases, and 1 with no value). Over amorphous materials of all sorts, they were 1% high and 2% for 50 bond lengths, and 1% high and 13% for 53 coordination numbers. No formation energy or thermal conductivity was compared.", "properties": {"density": {"bar": "met", "least_change_taken_as_resolved": "12%"}, "Young's modulus": {"bar": "missed, with an error in a change of 21% (23% among films), against a bar of 11% and 64% for predicting no change", "least_change_taken_as_resolved": "26%"}, "refractive index": {"bar": "missed, with an error in a change of 4.1% among films, against a bar of 3.5% and 19% for predicting no change", "least_change_taken_as_resolved": "7%"}, "dielectric constant κ": {"bar": "missed, with an error in a change of 37% (45% among films), against a bar of 15% and 90% for predicting no change", "least_change_taken_as_resolved": "57%"}, "Tauc gap": {"bar": "missed, with an error in a change of 23%, against a bar of 9% and 39% for predicting no change", "least_change_taken_as_resolved": "26%"}, "mean bond length": {"bar": "missed, with an error in a change of 2.7% among films, against a bar of 2% and 22% for predicting no change", "least_change_taken_as_resolved": "4%"}, "mean coordination number": {"bar": "missed, with an error in a change of 13% (15% among films), against a bar of 10% and 69% for predicting no change", "least_change_taken_as_resolved": "17%"}}}, "atoms_in_the_cell": {"Hf": 3, "O": 66, "Ti": 30}, "density_g_per_cm3": 4.514, "youngs_modulus_gpa": 129.489, "mean_coordination": 5.818, "mean_bond_length_angstrom": 1.956, "formation_energy_ev_per_atom": -3.321, "bulk_modulus_gpa": 114.861, "shear_modulus_gpa": 49.344, "failures": [], "structure_from_the_learned_potential": {"cubic_cell_side_angstrom": 10.359, "positions_angstrom": {"Hf": [[2.754, 7.569, 9.216], [6.404, 3.709, 4.763], [0.731, 5.929, 2.114]], "O": [[6.722, 4.432, 2.796], [7.269, 8.911, 4.921], [3.151, 5.251, 8.673], [8.717, 4.386, 10.1], [0.861, 9.412, 1.761], [5.281, 8.806, 6.229], [4.425, 2.527, 8.167], [5.74, 1.867, 1.406], [2.011, 1.181, 8.169], [8.387, 8.375, 2.619], [8.28, 6.049, 8.331], [5.386, 10.333, 4.051], [2.923, 7.188, 7.115], [8.714, 2.497, 1.35], [9.363, 6.556, 1.136], [6.266, 4.173, 0.435], [0.269, 1.327, 6.069], [9.453, 2.813, 8.287], [1.243, 3.606, 9.099], [8.0, 2.634, 4.224], [1.726, 9.175, 9.689], [2.103, 6.26, 0.508], [4.795, 7.396, 9.661], [4.297, 0.811, 9.902], [9.239, 4.711, 2.661], [8.01, 0.317, 6.696], [2.673, 5.371, 5.394], [4.673, 3.056, 3.614], [3.418, 0.645, 2.501], [5.282, 5.508, 4.804], [2.298, 9.675, 4.334], [7.854, 6.547, 4.871], [6.239, 9.623, 1.258], [3.796, 0.448, 6.126], [0.283, 1.575, 3.106], [1.39, 9.26, 6.699], [5.913, 0.062, 7.846], [0.428, 1.398, 0.084], [5.723, 7.734, 3.007], [7.204, 8.693, 9.093], [7.772, 0.54, 2.91], [9.951, 9.666, 4.672], [9.672, 8.13, 9.667], [2.223, 7.249, 2.915], [0.029, 3.816, 4.609], [10.318, 5.657, 6.591], [2.189, 4.729, 3.14], [1.015, 6.564, 8.529], [7.084, 1.461, 9.645], [9.26, 8.16, 6.622], [8.642, 10.031, 0.44], [10.229, 6.7, 4.018], [7.922, 4.331, 6.129], [4.439, 5.718, 2.034], [3.87, 7.636, 4.804], [1.773, 3.627, 6.66], [6.552, 3.653, 8.374], [9.707, 0.017, 8.453], [5.738, 1.935, 5.561], [2.405, 2.036, 4.586], [6.938, 6.753, 0.821], [6.074, 6.813, 7.142], [0.84, 4.104, 1.058], [3.857, 3.473, 0.435], [3.804, 8.742, 1.266], [3.755, 9.17, 8.131]], "Ti": [[3.154, 8.877, 6.133], [9.654, 7.088, 8.076], [3.773, 0.843, 8.033], [4.606, 0.253, 1.183], [2.005, 5.529, 7.243], [10.05, 9.855, 6.691], [8.143, 4.217, 8.067], [6.3, 0.123, 5.977], [9.313, 2.855, 3.131], [3.544, 6.119, 3.9], [7.925, 5.086, 1.257], [5.591, 8.307, 8.176], [7.544, 1.048, 1.225], [2.434, 4.491, 10.225], [7.745, 0.087, 8.611], [0.927, 0.647, 4.448], [2.395, 9.078, 2.532], [9.007, 8.068, 4.335], [5.504, 2.689, 9.63], [9.315, 5.321, 5.168], [8.331, 8.061, 0.594], [10.13, 3.085, 10.26], [6.009, 7.174, 5.393], [5.161, 3.887, 1.88], [6.746, 9.373, 3.147], [1.844, 3.783, 4.696], [0.263, 9.957, 10.285], [4.169, 1.353, 4.339], [5.161, 7.288, 1.342], [0.829, 2.376, 7.588]]}}, "structure_relaxed_by_dft": {"cubic_cell_side_angstrom": 10.365, "positions_angstrom": {"Hf": [[2.754, 7.562, 9.209], [6.408, 3.709, 4.779], [0.738, 5.932, 2.123]], "O": [[6.731, 4.437, 2.808], [7.268, 8.916, 4.917], [3.133, 5.261, 8.669], [8.743, 4.414, 10.109], [0.87, 9.41, 1.746], [5.285, 8.803, 6.223], [4.453, 2.504, 8.169], [5.738, 1.889, 1.403], [2.031, 1.183, 8.169], [8.381, 8.379, 2.627], [8.29, 6.063, 8.324], [5.394, 10.335, 4.043], [2.875, 7.204, 7.112], [8.703, 2.519, 1.35], [9.387, 6.568, 1.152], [6.299, 4.173, 0.456], [0.264, 1.338, 6.073], [9.442, 2.824, 8.297], [1.246, 3.595, 9.11], [8.017, 2.668, 4.233], [1.706, 9.163, 9.661], [2.129, 6.269, 0.513], [4.798, 7.395, 9.671], [4.287, 0.798, 9.913], [9.257, 4.709, 2.656], [8.009, 0.291, 6.698], [2.708, 5.349, 5.414], [4.678, 3.052, 3.622], [3.419, 0.657, 2.515], [5.298, 5.517, 4.778], [2.31, 9.689, 4.334], [7.857, 6.555, 4.878], [6.246, 9.673, 1.265], [3.832, 0.441, 6.125], [0.29, 1.567, 3.105], [1.389, 9.304, 6.676], [5.91, 0.061, 7.848], [0.392, 1.399, 0.065], [5.721, 7.752, 3.002], [7.202, 8.698, 9.087], [7.779, 0.56, 2.92], [9.952, 9.679, 4.667], [9.664, 8.147, 9.662], [2.212, 7.251, 2.925], [0.032, 3.824, 4.606], [10.322, 5.654, 6.586], [2.191, 4.742, 3.157], [1.004, 6.55, 8.557], [7.078, 1.461, 9.648], [9.276, 8.164, 6.612], [8.642, 10.036, 0.442], [10.224, 6.703, 4.015], [7.918, 4.343, 6.137], [4.448, 5.717, 2.052], [3.857, 7.638, 4.805], [1.732, 3.629, 6.669], [6.56, 3.684, 8.41], [9.707, 0.028, 8.451], [5.762, 1.932, 5.565], [2.411, 2.041, 4.598], [6.948, 6.759, 0.828], [6.079, 6.798, 7.138], [0.853, 4.121, 1.054], [3.891, 3.516, 0.422], [3.807, 8.749, 1.274], [3.769, 9.155, 8.127]], "Ti": [[3.143, 8.87, 6.126], [9.668, 7.1, 8.078], [3.788, 0.816, 8.041], [4.601, 0.26, 1.191], [1.984, 5.523, 7.243], [10.036, 9.877, 6.689], [8.151, 4.237, 8.069], [6.291, 0.116, 5.982], [9.33, 2.852, 3.126], [3.55, 6.109, 3.911], [7.922, 5.069, 1.269], [5.602, 8.287, 8.173], [7.553, 1.048, 1.231], [2.434, 4.502, 10.241], [7.739, 0.082, 8.622], [0.927, 0.64, 4.454], [2.399, 9.066, 2.535], [9.014, 8.075, 4.355], [5.517, 2.702, 9.64], [9.314, 5.313, 5.164], [8.352, 8.05, 0.619], [10.132, 3.105, 10.257], [6.023, 7.187, 5.384], [5.183, 3.859, 1.895], [6.751, 9.385, 3.145], [1.848, 3.782, 4.71], [0.258, 9.957, 10.282], [4.166, 1.341, 4.345], [5.158, 7.271, 1.341], [0.818, 2.361, 7.613]]}}, "run_times": ["melt and quench on the learned potential PET-MAD-S 1.6 (with VASP's single points, to correct its pressure), 6 runs (99 to 102 atoms): 7,616 to 8,201 s each on 4 vCPUs (AMD EPYC).", "r²SCAN+rVV10 relaxation in VASP, 6 runs (99 to 102 atoms): 406 to 2,231 s each on 16 vCPUs (AMD EPYC).", "r²SCAN response to a field in VASP, 4 runs (99 to 102 atoms): 1,002 to 2,560 s each on 16 vCPUs (AMD EPYC, Intel Xeon).", "r²SCAN+rVV10 force constants in VASP, 4 runs (99 to 102 atoms): 682 to 906 s each on 16 vCPUs (AMD EPYC, Intel Xeon).", "r²SCAN+rVV10 elastic constants in VASP, 6 runs (99 to 102 atoms): 936 to 3,111 s each on 16 vCPUs (AMD EPYC, Intel Xeon).", "HSE06 levels in VASP, 4 runs (99 to 102 atoms): 179 to 318 s each on 16 vCPUs (AMD EPYC, Intel Xeon).", "r²SCAN optical spectrum in VASP, 4 runs (99 to 102 atoms): 873 to 1,108 s each on 16 vCPUs (AMD EPYC)."]}